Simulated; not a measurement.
{"formula": "NiCoSb2S2", "space_group": "P2_1", "property": "band gap", "method": {"name": "HSE06, without phonons or spin–orbit coupling", "program": "dft", "known_error": "In our tests HSE06 and r²SCAN disagreed on which magnets are half-metals, as on Co₂MnSi and Co₂FeSi, and we have no test of one spin's gap against measurement."}, "notes": ["HSE06 exaggerates a metal's splitting of the spins, and can make a half-metal of one that really has no such gap, or no moments.", "The calculation keeps the crystal's symmetry, so it could miss a gap that needs orbitals or charges to order, or atoms to pair.", "The remaining notes are on the crystal's structure and ground state.", "r²SCAN can give a metal moments that are too large, or that the real one lacks, and can choose the wrong order."], "values": {"band_gap_eV": 0.0, "gap_of_one_spin_eV": 1.86, "sizes_of_the_largest_moments_within_atomic_spheres_μB": {"Co": 0.91, "Ni": 0.83, "Sb": 0.13}}, "structure": {"cell": {"a": 5.905, "b": 5.903, "c": 5.901, "beta": 89.97}, "sites": [["Ni", "2a", 0.0175, 0, 0.2324], ["Co", "2a", 0.4843, 0.0338, 0.7333], ["Sb", "2a", 0.1299, 0.3937, 0.3744], ["Sb", "2a", 0.3781, 0.6462, 0.8781], ["S", "2a", 0.1247, 0.1356, 0.8661], ["S", "2a", 0.385, 0.8959, 0.3733]], "relaxed_in": "r²SCAN", "starting_structure": "a calculated one from the Materials Project"}, "ground_state": {"method": "r²SCAN", "program": "dft", "energy_above_hull_meV_per_atom": 20, "band_gap_eV": 0.0, "band_gap_with_spin_orbit_eV": 0.0, "magnetic_order": "ferromagnetic"}, "notes_on_the_results": {"notes": ["It is a half-metal in HSE06: the minority spin has a gap of 1.86 eV, with the Fermi level about 0.6 eV above the gap's lower edge.", "In r²SCAN it is a half-metal too."]}, "run_times": {"this_property": ["HSE06 single point with band energies, 2 runs (12 atoms, 90 k-points, bands at 9 k-points, spin-polarised): 97 s to 1.7 min each on 16 vCPUs (AMD EPYC).", "PBEsol+U single point, 6 runs (12 atoms, 16 k-points, spin-polarised): 11 to 16 s each on 4 vCPUs (AMD EPYC), summing to 87 s.", "PBEsol+U search for the lowest filling of the orbitals (12 atoms, 16 k-points, spin-polarised, light settings): 26 s on 4 vCPUs (AMD EPYC).", "Together these used 61 vCPU-minutes."]}}